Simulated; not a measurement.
{"property": "core-level binding energies and their shifts (XPS)", "surface": "amorphous Si₃N₄ with 4.3 NH₂ and 4.3 NH per nm²", "species": "MgCp2 (bis(cyclopentadienyl)magnesium), adsorbed whole. Its Mg is bonded to 2 N of the surface. Within the adsorbate 3 Mg–C bonds opened.", "structure_from": "r²SCAN+rVV10 in our DFT code relaxed it, after a search with a learned potential. It's the lowest structure found in which the adsorbate stays whole, and its reactions, which may lead lower, weren't searched for. In that functional it lies at -1.24 eV from the clean slab and the free adsorbate.", "series": ["Core levels after adsorption of the compounds MCp2 on amorphous Si₃N₄ with 4.3 NH₂ and 4.3 NH per nm², changing the central atom M"], "slab": "The slab was cut from a glass that learned NEP potentials quenched from the melt, and that r²SCAN+rVV10 relaxed to zero stress. Its lower part is held, and the cut bonds there are capped with H. The learned PET-MAD-S 1.6 annealed both the glass and the slab's top, and r²SCAN+rVV10 then chose among several forms. Here its cell has 31 Si, 46 N, 38 H, Mg and 10 C in all, on 1.16 nm², which makes 0.86 of the added species per nm². This is one patch of 1.2 nm² of one glass, whose sites differ from each other and from other patches'. Its top has tetrahedra that share an edge, which may be unusually reactive. The clean face is metastable, as a rearranged form of a slab of 105 atoms lies about 2.9 eV lower in r²SCAN+rVV10.", "definition": "A binding energy is the energy that takes one electron out of that atom's core shell, with the other electrons relaxed and the nuclei held, as in the main line of an X-ray photoelectron spectrum (XPS). It counts from the clean face's vacuum level, with the substrate's own lines held where they are on the clean face, as spectra are aligned in practice. A measured spectrum counts from the sample's Fermi level, and so lies several eV lower, so it's the distances between the lines here, the substrate's included, that compare with one. A shift is this line less the other, so that a positive one is a higher binding energy. Its initial-state part is the change in the depth of the shell's Kohn–Sham level without a hole, and its final-state part is the rest, which is negative where the hole is better screened. Satellites, multiplets and vibrations are left out.", "method": "Plane-wave PAW DFT in VASP 6.6.1, in r²SCAN, HSE06 and PBEsol, all on that one structure, with a cutoff of 450 eV, real-space projectors, Gaussian smearing of 0.05 eV, the Γ point, and the Coulomb kernel cut off across the vacuum. The PAW files are Si_GW, N_GW, H, Mg_GW and C. Each energy is the difference of two self-consistent total energies, with and without the hole (ΔSCF). The hole is spherical and has no spin, and the rest of the core is frozen. The runs have no spin. The electron leaves the slab. Our own classical correction turns the thin slab, with a hole in every cell, into a thick solid with one hole. It treats the hole as a charge in a layered dielectric (after Komsa and Pasquarello, Phys. Rev. Lett. 110, 095505, 2013), whose permittivity is the slab's own answer to a field in r²SCAN. With a hole the bands' fillings are held, with few or no empty bands, so VASP's warnings of too few bands and of their order are expected. The energy is minimised until a step gains under 3 meV, or for at most 16 steps (twice, if those still gain over 30), in PBEsol from the ground state's orbitals, and then in each other functional from the last one's. That aims at the state which grows out of the ground state, though where the hole pulls an empty level down, electrons can drift into it. Charges are Bader's, from critic2, and count the hole's own. They're only a rough guide to a shift, since a hole makes its atom's basin swell, and the border between two atoms of one element moves easily. So a species' gain of Bader electrons overstates what the hole draws from the slab, most of all where its atom is bonded to the surface. A bond here is a distance within about 0.4 Å of the sum of two covalent radii.", "scale": "The calculation gives only differences, so each functional is made to match one measured line of each element, which no shift depends on: Mg 2p3/2 at 49.5 eV from the Fermi level in magnesium (as given by the X-Ray Data Booklet), with HSE06 made to match r²SCAN on MgCp2 gas instead; C 1s at 290.84 eV in CH4 gas (as given by Wang and Chong, 2025); N 1s at 405.52 eV in NH3 gas (as given by Jana and Herbert, 2023); Si 2p3/2 at 107.1 eV in SiH4 gas (our estimate from the 107.3 eV that Ozaki et al., 2016 give for Si 2p, which we take for the doublet's centre). ", "known_errors": "Our lab check was on OH, water and small molecules on oxides, half of them on TiO₂. r²SCAN missed 14 measured shifts between two lines of one element in one sample by 0.30 eV on average, or 11% of their mean size (HSE06 by 0.31 eV and PBEsol by 0.29 eV), and by 1.1 at most, and had the right sign in 14 of the 14 of 0.2 eV or more. It missed 4 distances between lines of unlike elements by 0.34 eV on average, or 0.16% (HSE06 by 0.26 eV and PBEsol by 0.53 eV), and by 0.5 at most. That met our own marks. It had no case like this one, with such a species on this sort of substrate, so these values' errors may be larger. The scale of Mg is set in a metallic crystal, and carries over to other materials less well. On such scales r²SCAN's binding energies of gases were off from measurements by -0.1 to +0.1 eV for Sn, -1.2 to -0.3 eV for Ti, -1.1 to -0.3 eV for Cr, +0.3 to +0.4 eV for Fe and +0.2 to +0.9 eV for Co (at most 0.3%), and no other element was tested. A distance between such a line and another element's has that error too, and shifts between like compounds should be surer. On the molecules by which we chose the PAW files, r²SCAN's shifts differed on average from those of all-electron PySCF, whose whole core relaxes, by 0.29 eV for Mg (12%; 4 molecules; 0.07 eV in the final-state part alone), 0.05 eV for C (1%; 10 molecules; 0.03 eV in the final-state part alone), 0.04 eV for N (1%; 8 molecules; 0.02 eV in the final-state part alone) and 0.18 eV for Si (7%; 6 molecules; 0.11 eV in the final-state part alone). In tests on a few insulators and semiconductors, a line moved by 0.03 eV on average and 0.16 at most with the holes twice as far apart, at the same coverage (21 holes, in PBEsol); by 0.03 eV on average and 0.10 at most with a thicker slab (9 holes, in PBEsol); by 0.01 eV on average and 0.08 at most with a finer k-mesh (15 holes, in PBEsol); by 0.03 eV on average and 0.13 at most with a cutoff of 600 eV and exact projectors (9 holes, in r²SCAN). Between our thin slabs of one compound, the distance of the substrate's own lines from each other varies by up to about 0.4 eV (0.7 in SrTiO₃). No shift of a surface species from a free molecule was checked against measurements, and such a one also has the error of the face's vacuum level. The lines are for this coverage, and include the field of the species in the other cells. In three PBEsol tests outside metals, a quarter of the coverage moved a line by 0.14 to 0.37 eV, or 14 to 27% of the species' change to the vacuum level. A line also depends on its structure: bonds 0.02 Å shorter moved one molecule's Hf 4f by 0.22 eV.", "doubts_on_the_structure": ["It counts as whole, but has 4 Mg–C bonds stretched by over 18%, and so has gone part of the way to a reaction."], "substrate": {"about": "Its own lines are of a hole on one atom near the clean slab's middle, which is only 5 Å under its outermost atoms, moved by their initial-state shifts to the mean of that element's atoms there.", "binding_energy_eV": {"Si 2p3/2": {"r²SCAN": 105.23, "HSE06": 105.27, "PBEsol": 105.11}, "N 1s": {"r²SCAN": 401.02, "HSE06": 401.07, "PBEsol": 401.17}}, "standard_deviation_of_those_atoms'_levels_in_r²SCAN_eV": {"Si": 0.29, "N": 0.36}, "electronic_permittivity_in_the_slab's_middle_in_r²SCAN": 4.1, "change_of_the_vacuum_level_from_the_clean_face's_in_r²SCAN_eV": 1.32}, "lines": [{"line": "Mg 2p3/2", "atom": "Mg1", "which_is": "Mg in MgCp2, bonded to 6 C, and to 2 N of the surface", "atoms_like_it_with_itself": 1, "bond_lengths_ang": {"C": [2.32, 2.36, 2.39, 2.45, 2.51, 2.55], "surface N": [2.18, 2.24]}, "height_over_the_clean_face's_outermost_heavy_atom_ang": 1.0, "binding_energy_eV": {"r²SCAN": 54.24, "HSE06": 54.27, "PBEsol": 54.01}, "shifts": [{"from": "free MgCp2's Mg bonded to 10 C", "eV": {"r²SCAN": -2.42, "HSE06": -2.39, "PBEsol": -2.49}, "initial-state_part_in_r²SCAN_eV": -1.35, "final-state_part_in_r²SCAN_eV": -1.07}], "in_r²SCAN": {"bader_charge_without_and_with_the_hole_e": [1.66, 2.08], "species'_gain_of_bader_electrons_with_the_hole": 0.2, "correction_for_the_hole's_images_already_included_eV": 2.77}}, {"line": "C 1s", "atom": "C2", "which_is": "C in MgCp2, bonded to H, 2 C and Mg", "atoms_like_it_with_itself": 6, "bond_lengths_ang": {"H": [1.08], "C": [1.41, 1.41], "Mg": [2.51]}, "height_over_the_clean_face's_outermost_heavy_atom_ang": 2.0, "binding_energy_eV": {"r²SCAN": 287.62, "HSE06": 287.64, "PBEsol": 287.71}, "shifts": [{"from": "free MgCp2's C bonded to H, 2 C and Mg", "eV": {"r²SCAN": -2.35, "HSE06": -2.37, "PBEsol": -2.38}, "initial-state_part_in_r²SCAN_eV": -1.4, "final-state_part_in_r²SCAN_eV": -0.95}], "in_r²SCAN": {"bader_charge_without_and_with_the_hole_e": [-0.21, -1.3], "species'_gain_of_bader_electrons_with_the_hole": 0.09, "range_of_the_like_atoms'_initial-state_shifts_from_this_one_eV": [-0.29, 0.15], "correction_for_the_hole's_images_already_included_eV": 2.88}}, {"line": "C 1s", "atom": "C3", "which_is": "C in MgCp2, bonded to H and 2 C", "atoms_like_it_with_itself": 4, "bond_lengths_ang": {"H": [1.08], "C": [1.4, 1.42]}, "height_over_the_clean_face's_outermost_heavy_atom_ang": 1.2, "binding_energy_eV": {"r²SCAN": 287.23, "HSE06": 287.25, "PBEsol": 287.36}, "shifts": [{"from": "free MgCp2's C bonded to H, 2 C and Mg", "eV": {"r²SCAN": -2.74, "HSE06": -2.76, "PBEsol": -2.72}, "initial-state_part_in_r²SCAN_eV": -1.62, "final-state_part_in_r²SCAN_eV": -1.12}], "in_r²SCAN": {"bader_charge_without_and_with_the_hole_e": [-0.2, -1.25], "species'_gain_of_bader_electrons_with_the_hole": 0.11, "range_of_the_like_atoms'_initial-state_shifts_from_this_one_eV": [-0.02, 0.06], "correction_for_the_hole's_images_already_included_eV": 2.81}}, {"line": "N 1s", "atom": "N4", "which_is": "surface N bonded to 2 H and Si, and to Mg of the species", "atoms_like_it_with_itself": 2, "bond_lengths_ang": {"H": [1.02, 1.02], "Si": [1.78], "species Mg": [2.18]}, "height_over_the_clean_face's_outermost_heavy_atom_ang": -0.8, "binding_energy_eV": {"r²SCAN": 402.62, "HSE06": 402.6, "PBEsol": 402.58}, "shifts": [{"from": "the substrate's own line", "eV": {"r²SCAN": 1.6, "HSE06": 1.53, "PBEsol": 1.41}, "initial-state_part_in_r²SCAN_eV": 0.96, "final-state_part_in_r²SCAN_eV": 0.64}], "in_r²SCAN": {"bader_charge_without_and_with_the_hole_e": [-1.69, -1.47], "range_of_the_like_atoms'_initial-state_shifts_from_this_one_eV": [0.0, 0.09], "correction_for_the_hole's_images_already_included_eV": 2.57}}], "agreement_of_the_functionals": {"shifts_whose_sign_they_agree_on": 4, "shifts_whose_sign_they_disagree_on": 0, "their_mean_span": "0.09 eV, or 4% of the shifts' mean size"}, "clean_face's_top_atoms'_binding_energies_in_r²SCAN_eV": ["N bonded to 2 H and Si, 1.0 Å deep: 402.50", "N bonded to H and 2 Si, 2.2 Å deep: 401.38", "N bonded to 3 Si, 3.2 Å deep: 400.43", "N bonded to 3 Si, 3.0 Å deep: 401.13"], "structure": {"about": "In Å, with z along the outward normal. The atoms with lines are numbered, and the rest of the species and the slab's nearest atoms follow.", "cell_ang": [[10.728, 0.0, 0.0], [0.593, 10.854, 0.0], [0.0, 0.0, 23.0]], "atoms": ["Mg1 0.00 0.00 0.00", "C2 2.05 1.00 1.04", "C3 -3.29 1.69 0.22", "N4 -0.27 1.23 -1.78", "C -1.26 2.25 1.10", "C -1.54 0.90 1.47", "C -2.82 0.58 0.94", "C -2.33 2.72 0.32", "H -0.39 2.82 1.41", "H -1.05 0.36 2.26", "H -3.36 -0.34 1.12", "H -4.25 1.76 -0.27", "H -2.42 3.72 -0.08", "C 1.64 0.01 1.95", "C 1.68 -1.23 1.30", "C 2.12 -1.02 -0.03", "C 2.35 0.37 -0.19", "H 1.35 0.19 2.98", "H 1.44 -2.19 1.74", "H 2.22 -1.79 -0.79", "H 2.69 0.86 -1.09", "H 2.13 2.06 1.24", "H -1.11 1.78 -1.58", "H 0.50 1.87 -1.62", "Si -0.20 0.54 -3.42", "H 3.97 -0.90 -1.28", "H -1.26 -6.44 -1.17", "N -0.78 -1.90 -0.89", "H 7.81 0.06 -1.29", "H 7.05 1.74 -2.45", "H 3.51 0.27 -3.33", "H 5.99 4.12 -0.93", "H 4.77 3.20 -1.51", "H 6.92 -1.35 -1.33", "H -0.42 -2.63 -0.28", "N 4.62 -0.76 -2.04", "H 5.42 -0.21 -1.76", "H -1.79 -1.87 -0.79", "N 0.59 -0.99 -3.21", "N -1.86 0.41 -3.94", "N -1.35 -5.76 -1.91", "N 5.41 3.95 -1.74", "N 0.68 1.64 -4.48", "N 3.11 -2.44 -3.54", "N 0.72 -3.72 -2.46", "N 7.45 -0.68 -1.87"]}, "run_times": ["the ground state of a slab in VASP, in PBEsol and then r²SCAN and then HSE06, with its answer to a field (126 atoms): 764 s on 16 vCPUs (AMD EPYC).", "a core hole of a slab in VASP, in PBEsol and then r²SCAN and then HSE06, 4 runs (126 atoms): 415 to 610 s each on 16 vCPUs (AMD EPYC)."]}